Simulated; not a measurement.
{"film": "amorphous In–Si oxide (In:Si = 5:1)", "defect": "one added H", "series": "Added H atoms in amorphous In–Si oxide (In:Si = 5:1), from site to site", "method": "Plane-wave PAW DFT in our DFT code, at the one k-point (¼, ¼, ¼) and at the film's own fixed lattice. r²SCAN found the structures, with the middle of a smooth cutoff at 330 eV in the searches and then at 540 eV. HSE06, DD-PBE0 and HISS are single points at those structures, at 510 eV. DD-PBE0 has 1/ε∞ = 0.274 of exact exchange, by the film's calculated ε∞, and HISS is a double range-separated hybrid. An even number of electrons was relaxed without spin, and then tested for a lower magnetic state in r²SCAN, but in the hybrids only at saddles with a narrow gap. \"HSE06, relaxed\" is no single point, but has each structure converged again in HSE06. At each charge DFT relaxed starting structures about the site, and for a full shell that stayed there a learned potential proposed more. The lowest form at the site was taken, which needn't be the lowest in the cell. Where hops were searched, it then settled, step by step, into any lower minimum that it reaches with its electrons kept, either over less than 0.2 eV or, if that minimum is no hop away, by a way no higher than its lowest hop. Values are for the settled form unless they say otherwise. H was searched throughout one sphere, of radius 3.5 Å about an O, so its forms lie at different places. At +1 it's a hydroxyl. At −1 it was searched as H⁻ on metal, and separately as a hydroxyl beside two electrons that metals trap within 4.2 Å of the H, and a level takes the lower of those in each method unless it says otherwise. That second search mostly began by drawing two metals together as the O between them made way, or by making room for a lone pair on any Sn, Sb or Ge. It had no learned potential, hops or settling, so how fast its form arises is unknown, and charge 0 wasn't started from it. A formation energy has the Fermi level at the conduction edge, counts O from ½O₂ and H from ½H₂ at rest, and has Kumagai and Oba's correction for a charge's images. A level (q/q′) is the Fermi level at which those charges tie. Levels are counted from the same method's conduction edge in the perfect cell, with its atoms at rest, so a negative one is in the gap and a positive one in the band. That edge is at Γ, from a 2×2×2 mesh. Electrons that spread over more than a quarter of the atoms are the band's, and give no value. Atoms' shares and charges, lengths and harmonic wavenumbers are r²SCAN's. A free energy adds the ideal gas and three modes for each atom that comes or goes, and no other change in the film's vibrations or edges. To see whether the glass itself had relaxed, each full shell's form was undone, with any missing O put back in the best of up to 25 holes. A form one hop away wasn't, and may include such a gain. It's the end of one of the lowest few hops, and others may end lower. A metal counts as bonded to O and to H within 2.65 and 2.45 Å for In and 2.15 and 1.95 Å for Si. A bond to O is broken or made if it passes that by 0.15 Å on both sides. Coordinates are in Å from the O, the vacant site, the H or the middle of two H.", "film's_making": "The film is modelled by 6 cubic and periodic cells of 155 atoms, with no surface and no hydrogen of their own. They're fully oxidised (In at +3, Si at +4), so no cation dopes them, and they have no carriers. A learned potential cooled each from a melt, at 30 K/ps from 1,900 to 700 K, at no pressure. Its cations began mixed at random, and cells so small can't show whether they would separate. r²SCAN relaxed the cells to zero pressure, though a cube keeps a shear stress, mostly of 1 to 2 GPa, and aged them: it put a vacancy (neutral, and +2) or a proton at each O, or a hydride beside each metal atom, relaxed, undid that and relaxed again, and kept forms that were over 0.04 eV lower with no O–O or metal–metal bond. A wider search can still find lower ones. A sputtered or ALD film isn't made so, and its structure may differ.", "known_errors": "A random sample of defects was repeated, across some tens of amorphous oxides of In or Sn with various other cations. At the same structures, 34 r²SCAN levels differed in VASP by 0.03 eV, and 70 formation energies by 0.05 (root mean squares; 2 and 4% of the gap). From each method's conduction edge, 136 levels lay on average 0.53 eV higher in r²SCAN than in the RPA with G₀W₀'s edge, and 0.38 higher in HSE06 (20 and 14% of G₀W₀'s gap). DD-PBE0's and HISS's differed from the RPA's by 2 and 4% of it (root mean squares), though their gaps are 19 and 23% wider. None of those was a one-electron level, or that of a hydroxyl's own search. At 16 sites in ten oxides with other cations than In, Ga and Zn, about 50% more starts were added to r²SCAN's search for a hydroxyl at −1. Fourteen kept their energy within 0.05 eV. One came out 0.09 eV higher, and one 0.74 lower, which lowers its level by about a third of r²SCAN's gap. The following tests are of the same methods in amorphous In–Ga–Zn oxides. At 34 sites r²SCAN's search was repeated with twice the effort and another seed. Of their 60 forms, 49 kept their energy within 0.05 eV. Seven came out lower, by up to 0.4 eV (about 30% of r²SCAN's gap), and four higher, by up to 0.75. Forms in five compositions were relaxed again in cells eight times as large, in r²SCAN at the lower cutoff and with no new search. Some bare vacancies then gave their electrons to the band, and fell by 0.4 to 1.5 eV (30% of r²SCAN's gap or more), so the small cell can hold forms that a film wouldn't. They were all three neutral ones whose filled level lay within 0.3 eV of the conduction edge, three of 13 from there to 0.7, and seven of nine at +1 within 0.6, but none of 13 deeper forms. With electrons kept at the defect, 39 levels moved by 0.05 eV (root mean square; 4% of that gap), and 81 formation energies by 0.06, but 20 others, in which more than five atoms move over 0.5 Å, by 0.18 (15%). Those tests were made before the hydroxyl was searched at −1. With about twice the starts its energy stayed within 0.05 eV at 17 of 24 sites, fell at six, by up to 0.3 eV (about 25% of r²SCAN's gap), and rose at one, by 0.4. A site then also starts from the whole cell's other minima, which lowered about one in eight, by a median of 0.3 eV and up to 1.2. Others may be missed by as much. In cells eight times as large, 20 forms with two electrons trapped beside one H were relaxed again too. Five of the nine whose filled level lay over r²SCAN's conduction edge or within 0.3 eV of it gave them to the band, but none of 11 deeper ones. With their electrons kept, their levels moved by 0.05 eV (root mean square; 3% of r²SCAN's gap). With the hydroxyl, 13 r²SCAN levels differed in VASP by 0.02 eV (2% of the gap), and 11 lay on average 0.57 eV over the RPA's, HSE06's 0.36 over, DD-PBE0's 0.04 under and HISS's 0.06 over (19, 12, 1 and 2% of G₀W₀'s gap). The correction for images puts its whole charge at the H, which by a model of two point charges lowers its level by about 0.02 eV.", "lab_check": "Nothing that this method gives for defects in this film has been checked against measurements. Against six measured amorphous oxides with Sn or Mg, HSE06's gaps were on average 31% too narrow, and HISS's and DD-PBE0's 12 and 15% off (root mean squares). What follows is of the same method in oxides of In, Ga and Zn alone. We found no measured thermodynamic level or formation energy of this defect in an amorphous film, so those and their trends with composition are unchecked. r²SCAN and HSE06 make H a shallow donor in crystalline ZnO, In₂O₃ and β-Ga₂O₃, as H or muonium is observed to be, while DD-PBE0 and HISS put its (+1/−1) level 0.3 eV under β-Ga₂O₃'s conduction edge. In dense amorphous InGaZnO₄ each method makes the lowest H⁺ stabler than the lowest H⁻ up to the conduction edge, in all eight cells, and in HSE06 no neutral atom was stable at any of 58 sites, as measured carriers and muons imply. A hydroxyl beside two trapped electrons, which was searched after that check, is stabler than the cell's lowest H⁺ at the edge in one of them in DD-PBE0 and HISS, and in none in r²SCAN or HSE06. With no bar set, H⁻'s filled level there (at the 50 or so sites where it stood out from the valence band) was on average 27% shallower in HSE06 than a measured state that grows with H but may be OH's, and 3 to 6% deeper in HISS and DD-PBE0. Five of hydrogen's harmonic wavenumbers in crystalline ZnO and In₂O₃ were 5.3% from measured ones in r²SCAN (root mean square, with the stretches' anharmonicity taken out), which just misses our bar of 5%. HSE06's gap of amorphous InGaZnO₄ is 21% under measured ones, and DD-PBE0's and HISS's are 8 to 9% over.", "cell": {"atoms": "In50 Si10 O95", "side_Å": 12.6, "film's_density_g/cm³": 6.14}, "site": "cell 1, site 109, an O that was chosen at random, apart from its cell's others", "cell's_gap_eV": {"r²SCAN": 1.48, "HSE06": 2.46, "DD-PBE0": 3.38, "HISS": 3.41, "HSE06, relaxed": 2.51}, "calculated_static_permittivity_in_the_correction": 13.7, "charges": [{"charge": "+1", "starting_structures": "56, of which 21 went to another place or bonding", "hydrogen_is": "a hydroxyl", "hydrogen": [{"nearest_O_Å": 0.969, "next_O_Å": 2.5, "between_those_O_Å": 3.32, "nearest_O's_metals": "In at 2.23 Å (6 O), In at 2.31 Å (5 O), In at 2.44 Å (7 O)", "Bader_charge_e": 0.58}], "from_the_chosen_site_Å": 3.22, "film's_change": {"furthest_move": "In by 0.80 Å", "move_over_0.5_Å": "3 In and 1 O", "bonds_broken": "2 In–O", "bonds_made": "3 In–O"}, "atoms_within_3.5_Å_xyz": "H 0.00 0.00 0.00; O 0.71 0.32 -0.57; O -2.47 -0.31 0.13; In 0.68 2.53 -0.91; In 0.88 -1.08 -2.41; In 0.70 1.17 2.56; O 0.42 2.68 1.23; O 0.38 -2.73 -1.30; In 3.02 0.56 0.16; O 2.29 0.03 2.09; O -1.44 2.59 -0.94; In -2.33 0.94 -1.86; O -0.07 -2.41 2.02; O -0.90 -0.03 -3.02; O 2.69 -1.74 -0.01; O -1.15 0.34 3.03", "H's_wavenumbers_cm⁻¹": [3701, 834, 656], "formation_energy_eV": {"r²SCAN": -1.02, "HSE06": -0.91, "DD-PBE0": -0.54, "HISS": -0.59, "HSE06, relaxed": -0.85}, "of_which_the_images'_correction_in_r²SCAN_eV": 0.08}, {"charge": "0", "searched_without": "any start from the hydroxyl beside trapped electrons, which with one electron may be a form too, and the lowest", "starting_structures": "2, of which 2 gave electrons to the conduction band", "no_form": "r²SCAN found none here, and the hybrids weren't tried."}, {"charge": "−1", "searched_as": "H⁻ on metal", "starting_structures": "45, of which 6 went to another place or bonding and 12 gave electrons to the conduction band", "hydrogen_is": "H on metal", "hydrogen": [{"nearest_O_Å": 2.313, "its_metals": "In at 1.80 Å (4 O), In at 2.14 Å (5 O)", "Bader_charge_e": -0.42}], "from_the_chosen_site_Å": 2.22, "film's_change": {"furthest_move": "O by 1.01 Å", "move_over_0.5_Å": "6 O", "bonds_broken": "3 In–O", "bonds_made": "3 In–O"}, "atoms_within_3.5_Å_xyz": "H 0.00 0.00 0.00; In -1.01 -0.26 1.46; In 0.00 1.98 -0.81; O -0.81 -1.27 -1.75; O 0.82 0.73 2.23; O 1.99 1.43 -0.75; In 2.51 0.16 0.83; O -1.95 1.79 -0.10; O -2.50 -1.38 0.37; O 2.30 -1.75 -0.10; In 1.07 -2.12 -1.76; Si -2.09 -1.92 -1.09; O 0.00 -1.98 2.48; O 0.20 3.22 1.24; O 0.35 1.75 -3.00", "H's_wavenumbers_cm⁻¹": [1527, 862, 733], "highest_filled_Kohn–Sham_level_with_over_8%_on_H,_where_near_or_over_the_valence_edge_eV": {"r²SCAN": -1.15, "HSE06": -1.97, "DD-PBE0": -2.86, "HISS": -2.78}, "formation_energy_eV": {"r²SCAN": 1.53, "HSE06": 1.41, "DD-PBE0": 1.01, "HISS": 1.02}, "of_which_the_images'_correction_in_r²SCAN_eV": 0.1}, {"charge": "−1", "searched_as": "a hydroxyl beside two trapped electrons", "starting_structures": "93, of which 61 gave electrons to the conduction band, 5 trapped their charge elsewhere in the film and 11 went to another place or bonding. The structure given was relaxed from a minimum of another search in this cell", "hydrogen_is": "a hydroxyl", "hydrogen": [{"nearest_O_Å": 0.97, "next_O_Å": 1.89, "between_those_O_Å": 2.8, "nearest_O's_metals": "In at 2.18 Å (6 O), In at 2.33 Å (4 O), In at 2.33 Å (6 O)", "Bader_charge_e": 0.59}], "trapped_electrons": {"of_the_highest_filled_level": "In with 4 O has 24% (and gains 0.59 e), In with 5 O has 18% (and gains 0.50 e)", "closest_of_those_metals": "In–In at 3.00 Å, against 3.59 in the perfect film"}, "from_the_chosen_site_Å": 2.82, "film's_change": {"furthest_move": "O by 3.04 Å", "move_over_0.5_Å": "6 O and 3 In", "bonds_broken": "8 In–O", "bonds_made": "9 In–O"}, "atoms_within_3.5_Å_xyz": "H 0.00 0.00 0.00; O 0.97 0.00 -0.02; O -1.73 0.66 -0.36; O -1.69 -1.91 0.35; Si -2.38 -0.80 -0.69; O 0.61 -1.60 1.97; In 1.86 0.41 -1.97; In 1.67 1.65 1.46; O -0.32 1.32 2.44; Si -0.86 -2.21 1.75; In 2.22 -1.88 0.57; O 1.31 -1.57 -2.32; O -1.96 -1.40 -2.12; O 2.42 2.05 -0.58; In -2.31 1.62 1.65; In -1.40 2.03 -2.37; O 0.30 1.23 -3.20", "H's_wavenumbers_cm⁻¹": [3632, 850, 785], "trapped_electrons'_Kohn–Sham_level_eV": {"r²SCAN": -0.34, "HSE06": -0.84, "DD-PBE0": -1.66, "HISS": -1.33, "HSE06, relaxed": -1.02}, "formation_energy_eV": {"r²SCAN": 1.56, "HSE06": 1.4, "DD-PBE0": 1.02, "HISS": 1.12, "HSE06, relaxed": 1.34}, "of_which_the_images'_correction_in_r²SCAN_eV": 0.1, "relaxed_at_+1,_in_r²SCAN_at_the_lower_cutoff": {"over_the_form_given_at_+1_eV": 2.29, "film's_furthest_atom_from_its_first_place_Å": 2.25}}], "level_(+1/−1)_from_the_conduction_edge_eV": {"r²SCAN": 1.28, "HSE06": 1.16, "DD-PBE0": 0.77, "HISS": 0.8}, "that_level_with_each_form_at_−1_eV": {"searched as H⁻ on metal": {"r²SCAN": 1.28, "HSE06": 1.16, "DD-PBE0": 0.77, "HISS": 0.8}, "searched as a hydroxyl beside two trapped electrons": {"r²SCAN": 1.29, "HSE06": 1.16, "DD-PBE0": 0.78, "HISS": 0.85, "HSE06, relaxed": 1.1}}, "stable_charge_at_the_conduction_edge,_before_any_hop": {"r²SCAN": "+1", "HSE06": "+1", "DD-PBE0": "+1", "HISS": "+1"}, "those_methods_agree_on_it": true, "notes": ["At charge +1, the film doesn't go back once the defect is undone, but in r²SCAN stays 0.08 eV over where it began.", "In the first form at −1, relaxing in HSE06 led to another structure, with a move of 0.9 Å, so that has no value.", "In the second form at −1, a start whose charge was trapped further off, and so doesn't count as this defect's, lay 0.6 eV lower in the search.", "In the second form at −1, the film doesn't go back once the defect is undone, but in r²SCAN stays 2.86 eV over where it began."], "note_on_the_runs": "A run of rough relaxations has up to four, with the time of all and the steps of the longest.", "run_times": ["rough r²SCAN relaxations of a search, in our DFT code, 60 runs (155 to 156 atoms): 66 to 3,742 s each on 4 vCPUs (AMD EPYC, AMD EPYC 9755, Intel Xeon).", "relaxations with a learned potential, and not DFT, 2 runs (156 atoms): 8 to 9 s each on one shared H100.", "r²SCAN relaxation and single point, in our DFT code, 6 runs (155 to 156 atoms): 134 to 347 s each on 8 vCPUs (AMD EPYC, AMD EPYC 9755, Intel Xeon).", "single points in HSE06, DD-PBE0, HISS, with the search for lower states, in our DFT code, 4 runs (155 to 156 atoms): 35 to 41 s each on one H100.", "HSE06 relaxation and single point, in our DFT code, 4 runs (155 to 156 atoms): 21 to 24 s each on one H100.", "r²SCAN force constants by finite differences, in our DFT code, 3 runs (156 atoms): 156 to 693 s each on 8 vCPUs (AMD EPYC, AMD EPYC 9755).", "the molecule H₂ in each method, in our DFT code (2 atoms): 158 s on 8 vCPUs (AMD EPYC).", "single points in r²SCAN, HSE06, DD-PBE0, HISS, with the search for lower states, in our DFT code (155 atoms): 99 s on one H100.", "single points in HSE06, with the search for lower states, in our DFT code (155 atoms): 33 s on one H100."]}